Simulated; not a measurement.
{"formula": "Y4Bi3", "space_group": "I-43d", "property": "magnetic ordering temperature, exchange couplings and magnons", "method": {"name": "r²SCAN linear response, with a classical Monte Carlo", "program": "The DFT code and UppASD 6.0.2"}, "notes": ["The spins are turned slightly, with all the electrons free to relax, and the energy is mapped on E = −Σ J e·e over pairs of unit vectors, so a positive J favours parallel spins.", "The Curie–Weiss temperature is much rougher than an ordering temperature, and can have the wrong sign where couplings compete.", "A coupling's neighbours are the number of such pairs that an atom of its first site has, on average.", "The values leave out spin–orbit coupling.", "The remaining notes are on the crystal's structure and ground state.", "r²SCAN+rVV10 can give a metal moments that are too large, or that the real one lacks, and can choose the wrong order."], "caution": "Some of these results are doubtful; see the notes after them.", "values": {"curie_temperature_K": 479, "mean_field_temperature_K": 728, "curie_weiss_temperature_K": 728, "model_keeps_the_order": true, "magnon_bandwidth_meV": 892, "mean_spins_with_what_they_induce_μB": {"Y": 0.74}, "chief_couplings": [{"pair": "Y–Y", "distance_Å": 3.57, "neighbours": 3, "J_meV": 44.8}, {"pair": "Y–Y", "distance_Å": 4.05, "neighbours": 2, "J_meV": 9.4}, {"pair": "Y–Y", "distance_Å": 4.5, "neighbours": 6, "J_meV": 8.6}, {"pair": "Y–Y", "distance_Å": 5.89, "neighbours": 6, "J_meV": -0.9}, {"pair": "Y–Y", "distance_Å": 6.18, "neighbours": 6, "J_meV": 0.5}, {"pair": "Y–Y", "distance_Å": 8.11, "neighbours": 2, "J_meV": 1.9}, {"pair": "Y–Y", "distance_Å": 8.11, "neighbours": 6, "J_meV": -1.0}]}, "structure": {"cell": {"a": 9.363}, "sites": [["Y", "16c", 0.074, 0.074, 0.074], ["Bi", "12a", 0.375, 0, 0.25]], "relaxed_in": "r²SCAN+rVV10", "starting_structure": "a calculated one, made by putting other elements into a structure from the Materials Project or the Crystallography Open Database and relaxing it with the learned potential PET-OMat"}, "ground_state": {"method": "r²SCAN+rVV10", "program": "dft", "energy_above_hull_meV_per_atom": 37, "magnetic_order": "ferromagnetic"}, "notes_on_the_results": {"notes": ["In this calculation it is a metal. The moment on Bi (0.13 μB) counts as induced, and not as a spin. Induced moments are by Hirshfeld's partitioning.", "All of one atom's couplings add up to: Y +188 meV. The model fades them out between 12 and 24 Å, and each sum is of the faded ones, though the chief couplings are given whole.", "In the model this order is stable against every small turn, so no spiral, canting or other order lies lower.", "Moments this small change their size as they turn, which the model leaves out, so the temperatures may be wrong by a factor of two or more.", "The magnons are from linear spin-wave theory without anisotropy, and the stiffness D of ħω = Dq² is 579 meV Å². That is an exchange stiffness A of 3.3 pJ/m. But the long waves depend too much on distant couplings for that to be given as a value. The higher magnons would be broadened by the electrons' spin flips. The model holds these small moments at a fixed size, so its magnons may be far off.", "The response is on a k-mesh of 216 points, with a smearing of 0.1 eV.", "A metal's distant couplings converge slowly. In our test on 142 metals of up to 16 atoms, by the force theorem, a k-mesh 1.5 times as fine, with the couplings faded out by 36 Å, changed the mean-field temperature by a median 1%. It changed those stiffnesses and magnon speeds that we would give as values by a median 3%, and one in ten by over 14%, and it reversed the order's stability against small turns in 9 of the metals."]}, "run_times": {"this_property": ["r²SCAN single point (14 atoms, 32 k-points, spin-polarised, light settings): 16 s on 4 vCPUs (Intel Xeon).", "r²SCAN single point with exchange couplings (14 atoms, 6×6×6 k-mesh, spin-polarised): 11 min on 16 vCPUs (Intel Xeon).", "UppASD, classical Heisenberg Monte Carlo temperature scan with the model's ground state and spin waves (8 spins and 4,492 couplings per cell, supercells of some thousands of spins): 3.3 min on 4 vCPUs (AMD EPYC).", "Together these used 3.3 vCPU-hours."]}}